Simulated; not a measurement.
{"formula": "NaY(PO4)F", "space_group": "C2/m", "property": "Bader charges", "method": {"name": "r²SCAN, with Bader's analysis of the density", "program": "our DFT code", "known_error": "In our tests on over 100 crystals, our DFT code's and VASP's mean charges of an element differed by 0.01 e in the median, and by about 0.3 e at most, in perchlorates, where our DFT code's match a calculation with all the electrons."}, "notes": ["A Bader charge is not an oxidation state: in a salt it's usually smaller, and in an alloy it also counts how the atoms share the space.", "Our own script averages the atoms' charges, and gives any maximum of the density on a bond between two like atoms of a non-metal or metalloid to those atoms.", "The remaining notes are on the crystal's structure and ground state.", "The gap in r²SCAN is typically 20 to 30% too narrow, by our tests."], "values": {"mean_charges_e": {"Na": 0.9, "Y": 2.37, "P": 3.88, "O": -1.58, "F": -0.84}, "mean_basin_volumes_Å3": {"Na": 8.6, "Y": 11.8, "P": 2.7, "O": 14.9, "F": 13.6}}, "structure": {"cell": {"a": 8.916, "b": 6.936, "c": 6.472, "beta": 105.99}, "sites": [["Na", "4g", 0, 0.205, 0], ["Y", "4i", 0.2172, 0, 0.6175], ["P", "4i", 0.346, 0, 0.2233], ["O", "4i", 0.2411, 0, 0.992], ["O", "4i", 0.4821, 0, 0.7744], ["O", "8j", 0.1938, 0.3243, 0.6544], ["F", "4i", 0.0192, 0, 0.3096]], "relaxed_in": "r²SCAN", "starting_structure": "a calculated one from the Materials Project"}, "ground_state": {"method": "r²SCAN", "program": "our DFT code", "energy_above_hull_meV_per_atom": 2, "magnetic_order": "none"}, "run_times": {"this_property": ["Our DFT code, r²SCAN single point with Bader charges (16 atoms, 243 k-points): 9 s on 16 vCPUs (AMD EPYC)."]}}